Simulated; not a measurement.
{"formula": "Zr3Sn4Sb2", "space_group": "C2", "property": "optical response and colour of a metal", "method": {"name": "r²SCAN", "program": "dft", "known_error": "In our tests on 21 metals, its reflectance near 633 nm missed the measured one by 4 percentage points in the median, but by 19 to 28 in copper, TiN and AuAl₂, and in an earlier test by 38 in VN."}, "notes": ["The spectrum is that of independent particles, without local fields or spin–orbit coupling. The free electrons' damping isn't calculated, but taken as 0.1 eV. The transitions between bands are smeared by 0.1 eV, and their lifetimes, which would smooth peaks and dips, are left out.", "A reflectance is a flat surface's at normal incidence, and the colour is that of its mirror reflection in daylight. They and ε are means over polarisations. The film is free-standing and has that mean ε, and the sunlight is AM1.5G. The sphere is far smaller than the wavelength, and a value for a range is a mean over photon energy.", "The lowest plasmon is taken as the first energy at which ε₁ rises through zero with an ε₂ under 2, or under 5 if that zero is sharp. The strongest peak of energy loss can lie far higher. Over 8 eV ε₁ often grazes zero, so the plasmon can be many eV wide, and another zero could have counted. Its energy hasn't been tested against measurement."], "values": {"unscreened_plasma_energy_of_free_electrons_eV": 3.69, "least_unscreened_plasma_energy_over_polarisations_eV": 3.58, "polarisation_of_plasmon_and_onset": "none, as they are those of the mean ε", "lowest_plasmon_eV": 16.03, "interband_onset_eV": null, "reflectance_percent": {"450 nm": 57, "550 nm": 61, "633 nm": 59, "650 nm": 59}, "permittivity_at_633_nm": {"ε1": 3.8, "ε2": 31}, "interband_ε2": {"0.5 eV": 61, "0.75 eV": 46, "1 eV": 39, "1.25 eV": 36, "1.5 eV": 32, "2 eV": 31, "3 eV": 18, "5 eV": 14}, "colour_CIELAB": {"L*": 82, "a*": -2, "b*": 2, "C*": 3}, "sunlight_absorbed_by_an_opaque_piece_percent": 40, "daylight_through_a_10_nm_film_percent": 14, "width_of_hyperbolic_range_eV": 0.0, "absorption_of_a_small_sphere_in_water_um2_per_um3": {"400 to 700 nm": 11, "700 to 1350 nm": 3.7}, "mean_interband_ε2_from_800_to_2500_nm": 41}, "structure": {"cell": {"a": 5.56, "b": 9.654, "c": 7.633, "beta": 90.4}, "sites": [["Zr", "2a", 0, 0, 0], ["Zr", "4c", 0.2428, 0.2418, 0.6623], ["Sn", "2a", 0, 0.331, 0], ["Sn", "2a", 0, 0.6678, 0], ["Sn", "4c", 0.2458, 0.9086, 0.6695], ["Sb", "4c", 0.2454, 0.5751, 0.6673]], "relaxed_in": "r²SCAN", "starting_structure": "a calculated one from the Materials Project"}, "ground_state": {"method": "r²SCAN", "program": "dft", "energy_above_hull_meV_per_atom": 20, "magnetic_order": "none"}, "notes_on_the_results": {"notes": ["The free electrons' plasma energy is 3.69 eV (3.8 at 19° from a, 3.7 at 18° from c and 3.6 along b). The mean ε₁ first rises through zero at 0.71 eV, but with an ε₂ of 51 that is too damped to count as a plasmon. The lowest zero that is sharp, or has little loss, is the plasmon at 16.03 eV.", "The mean ε₂ of the transitions between bands is already over 1 at 0.3 eV, the lowest energy that is looked at, so no onset is given. A clear window, in which it stays under 1 just above the plasmon, is looked for only where the plasmon lies under 5 eV.", "At 633 nm, depending on the polarisation, the reflectance runs from 58 to 60%, a contrast of 3 points by the unrounded values.", "The absorption of a small sphere of it in water has no strong, clear peak between 0.5 and 5 eV, but rises to 38 μm² per μm³ by 5 eV. The sphere's plasmon needs ε₁ near −3.5 and a small ε₂.", "From 2.00 eV to 2.66 eV, ε₁ is negative for one polarisation and positive for another, and that is the widest of several such stretches. But to count as hyperbolic it has to be larger in size than ε₂ in both, and no such range is 0.05 eV wide. Within that stretch it comes nearest at 2.24 eV, where ε is −3.3 + 28i at 7° from a and 3.7 + 32i nearly perpendicular to the ab plane."]}, "run_times": {"this_property": ["r²SCAN single point with independent-particle optics (9 atoms, 320 k-points, 73 empty bands, k·p interpolation between the k-points): 96 min on 4 vCPUs (AMD EPYC)."]}}